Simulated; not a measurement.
{"formula": "Cs6WCl12", "space_group": "R-3", "property": "electric field gradients and quadrupole couplings", "method": {"name": "r²SCAN+rVV10", "program": "dft", "known_error": "In our tests on 74 crystals, 83 quadrupole couplings of various elements lay typically 10% from the measured ones, and within 25% four times in five, though small ones can be far off."}, "notes": ["The gradients are for atoms at rest. Vzz is the tensor's principal value of largest size. A coupling is the size of eQVzz/h, for the isotope's tabulated quadrupole moment Q (Stone, IAEA, INDC(NDS)-0833, 2021). A site's number counts its element's sites in the structure's order.", "Spin–orbit coupling is left out, which can move the gradients at and beside W. In our tests it moved some heavy elements' by next to nothing, and Bi's in Bi₂Se₃ by over half.", "We haven't compared a gradient at W with measurement, so the known error doesn't cover it."], "caution": "The crystal's structure or ground state is in some doubt; see the notes after the results.", "structure": {"cell": {"a": 12.882, "c": 17.39}, "sites": [["Cs", "18f", 0.0177, 0.281, 0.7394], ["W", "3a", 0, 0, 0], ["Cl", "18f", 0.0159, 0.2503, 0.241], ["Cl", "18f", 0.0446, 0.8819, 0.0767]], "relaxed_in": "r²SCAN+rVV10", "starting_structure": "a calculated one from the Alexandria database"}, "values": {"sites": {"Cs": {"Vzz_1e21_V_per_m2": -6.3, "asymmetry": 0.19, "isotope": "133Cs", "quadrupole_coupling_size_MHz": 0.522, "highest_NQR_line_MHz": 0.112}, "W": {"Vzz_1e21_V_per_m2": 0.049, "asymmetry": 0.0}, "Cl1": {"Vzz_1e21_V_per_m2": 1.82, "asymmetry": 0.13, "Vzz_axis": "at 55° to its shortest bond (to Cs)", "isotope": "35Cl", "quadrupole_coupling_size_MHz": 3.6, "highest_NQR_line_MHz": 1.81}, "Cl2": {"Vzz_1e21_V_per_m2": 9.67, "asymmetry": 0.23, "Vzz_axis": "towards a neighbouring W", "isotope": "35Cl", "quadrupole_coupling_size_MHz": 19.1, "highest_NQR_line_MHz": 9.64}}}, "ground_state": {"method": "r²SCAN+rVV10", "program": "dft", "energy_above_hull_meV_per_atom": 111, "magnetic_order": "none"}, "notes_on_the_results": {"notes": ["By Löwdin's projections, Cl1's p orbital along the axis of Vzz holds 1.82 electrons, and the two across it 1.85 each on average; Cl2's p orbital along the axis of Vzz holds 1.63 electrons, and the two across it 1.79 each on average. These counts move charge from anions to cations, so they compare only between sites with like neighbours, and to about 0.03 electron. In our tests an imbalance of under 0.2 electron followed the gradient poorly.", "The remaining notes are on the crystal's structure and ground state.", "At its size, the gap in r²SCAN+rVV10 is typically 20 to 40% too narrow, by our tests, and can be under half the real one."]}, "run_times": {"this_property": ["r²SCAN+rVV10 single point with electric field gradients (19 atoms, 54 k-points): 18 s on 16 vCPUs (Intel Xeon).", "r²SCAN+rVV10 single point (19 atoms, 54 k-points): 16 s on 16 vCPUs (Intel Xeon).", "Together these used 9.1 vCPU-minutes."]}}